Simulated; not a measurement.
{"formula": "TiAu4", "space_group": "Immm", "property": "magnetic ground state among collinear orders", "method": {"name": "r²SCAN", "program": "dft", "known_error": "On metals with no moment on V to Ni or in an f shell in our tests, it told rightly whether a magnet has a net moment or is an antiferromagnet in 4 of 7, gave moments to 7 of 18 that have no magnetic order, and made weak magnets' moments several times too large. Its competing phases and elements may have used any of our builds. Put on one zero, their energies agreed within 0.13 meV per atom in nine of ten, but about one magnetic run in fifty ended in another state."}, "notes": ["The moments are spins alone, and a site's is that within a sphere whose radius is about 0.4 of its atom's shortest bond.", "The values with spin–orbit coupling rest on a further run, with no atom moved and the spins started along c. All the others leave it out.", "The polarisation is averaged over about 0.1 eV.", "r²SCAN can give a metal moments that are too large, or that the real one lacks, and can choose the wrong order."], "caution": "Some of these results are doubtful; see the notes after them.", "values": {"magnetic_order": "ferromagnetic", "kind_of_order_is_decided_in_this_method": false, "net_moment_μB_per_formula_unit": 0.81, "magnetisation_T": 0.11, "site_moments_μB": {"Ti": 0.66}, "spin_polarisation_at_fermi_level_percent": 34, "with_spin_orbit": {"sizes_of_spin_moments_μB": {"Ti": 0.64}, "net_spin_moment_μB_per_formula_unit": 0.79}, "without_it_on_the_same_k_points": {"sizes_of_spin_moments_μB": {"Ti": 0.65}, "net_spin_moment_μB_per_formula_unit": 0.8}, "list_of_orders": [{"order": "parallel spins", "energy_meV_per_magnetic_atom": 0}, {"order": "spins opposed in none of the Ti–Ti pairs at 3.18 Å, all at 3.78 Å and half at 7.59 Å", "energy_meV_per_magnetic_atom": 4.6}, {"order": "spins opposed in none of the Ti–Ti pairs at 3.18 Å, none at 3.78 Å and all at 7.59 Å", "energy_meV_per_magnetic_atom": 5.8}, {"order": "spins opposed in half of the Ti–Ti pairs at 3.18 Å, all at 3.78 Å and half at 7.59 Å", "energy_meV_per_magnetic_atom": 16.4}, {"order": "spins opposed in all of the Ti–Ti pairs at 3.18 Å, none at 3.78 Å and half at 7.59 Å (0.5 μB on Ti)", "energy_meV_per_magnetic_atom": 72}]}, "structure": {"cell": {"a": 3.178, "b": 3.785, "c": 14.343}, "sites": [["Ti", "2a", 0, 0, 0], ["Au", "4i", 0, 0, 0.1973], ["Au", "4i", 0, 0, 0.4033]], "relaxed_in": "r²SCAN", "starting_structure": "a calculated one from the Alexandria database"}, "ground_state": {"method": "r²SCAN", "program": "dft", "energy_above_hull_meV_per_atom": 30}, "notes_on_the_results": {"notes": ["By their coarse meshes of k-points, the list's energies can be several meV off.", "The crystal lies 30 meV per atom above another structure of this formula, one from the Materials Project in space group I4/m.", "The magnetic order is undecided, since the lowest states are too close to rank with confidence. One of them has opposed spins and no net moment, and the values are for another.", "This is the lowest state found from eight collinear starts. The list's distances and energies, per Ti, are from rougher runs with fewer k-points, on the structure relaxed from parallel spins. With the two compared states relaxed and with the full k-points, the best other state lies 3.0 meV per Ti higher. The list leaves out further states, from +16.6 up."]}}